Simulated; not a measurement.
{"formula": "Bi2WO4(TeO3)2", "space_group": "C2/c", "property": "point defect", "of": {"defect": "O vacancy", "site": ["O", "8f", 0.0021, 0.0961, 0.8998]}, "method": {"name": "HSE06 supercell at one k-point, with the atoms held where r²SCAN+rVV10 left them after a search in PBEsol, and corrected for its size", "program": "VASP 6.6.1, with our DFT code for the band gap and the permittivities, and pydefect 0.10.1 for the correction", "known_error": "Seven anion vacancies' levels were 0.5 eV from measured ones on average."}, "notes": ["In such a compound of Bi and W, HSE06's gap may be too wide as well as too narrow, and the levels' depths err with it.", "The remaining notes are on the crystal's structure and ground state.", "Without spin–orbit coupling, a wide gap in r²SCAN+rVV10 of an oxide of Bi is typically within about 10% of the measured edge of absorption.", "With spin–orbit coupling a gap in r²SCAN+rVV10 is usually too narrow, so it needn't be nearer the real one than the gap without."], "caution": "Some of these results are doubtful; see the notes after them.", "structure": {"cell": {"a": 12.478, "b": 5.584, "c": 12.224, "beta": 91.19}, "sites": [["Bi", "8f", 0.0921, 0.2443, 0.0463], ["W", "4e", 0, 0.8142, 0.25], ["Te", "8f", 0.1928, 0.2682, 0.3581], ["O", "8f", 0.0021, 0.0961, 0.8998], ["O", "8f", 0.0761, 0.3942, 0.4383], ["O", "8f", 0.1101, 0.3849, 0.7409], ["O", "8f", 0.1156, 0.1096, 0.2453], ["O", "8f", 0.2186, -0.0024, 0.4499]], "relaxed_in": "r²SCAN+rVV10", "starting_structure": "a calculated one from the Materials Project"}, "values": {"host_band_gap_eV": 3.9, "stable_charges": [2, 0], "transition_levels": [{"charges": "+2/0", "above_valence_band_eV": 2.13, "below_conduction_band_eV": 1.78}]}, "ground_state": {"method": "r²SCAN+rVV10", "program": "our DFT code", "energy_above_hull_meV_per_atom": 0, "magnetic_order": "none"}, "notes_on_the_results": {"notes": ["Charges from +2 to −2 were calculated, in a supercell of 90 atoms whose images lie 10.4 Å apart. There, at one mean-value k-point, away from Γ, VASP relaxed 18 defect structures with PBEsol, and then, with r²SCAN+rVV10, the best at each charge that the defect held. A relaxation stops, often at its first step in the second functional, once it is predicted to gain under 4 meV more in the first or 8 meV in the second, and that gain is counted. One that runs out of steps may have up to 50 meV left. The size correction (after Kumagai and Oba) uses a static permittivity of 17 to 32 by axis. Of three sites it is on the one that is lowest at a charge of +2, by 0.10 and 0.13 eV in PBEsol. Its other charges were started only there, and on another site its levels may differ. Of the five sites that O has, only three were calculated.", "VASP then ran HSE06 on four of the defect's structures and on the perfect cell, with the atoms held. Those are the states that were stable in r²SCAN or might become so, and the hybrid hasn't tested any other charge. The valence-band top is the perfect cell's highest level, moved by r²SCAN's step from its k-point to the true top, and the gap of 3.9 eV is HSE06's by our DFT code. These values leave out spin–orbit coupling, which narrows the ground state's gap by 0.27 eV.", "As the Fermi level rises through the gap, the defect's charge goes from +2 to 0. (+2/0) lies 2.13 eV above the valence-band top and 1.78 eV below the conduction-band bottom. It takes more than one electron at once (negative U), and there the charge +1 lies 0.29 eV higher. No negative state was found to be stable in the gap (though the crossing (0/−2) lies only 0.08 eV inside the conduction band).", "Counting from the valence-band top, the study from r²SCAN+rVV10's energies, in the same gap, has (+2/0) at 2.03 eV.", "At a charge of +2, one O atom nearby moves 2.0 Å, into the empty site (so that the vacancy is then on that atom's site), and then has 1 W at 1.82 Å. At a charge of 0, one O atom nearby moves 2.6 Å, into the empty site (so that the vacancy is then on that atom's site), and then has 1 W at 1.88 Å and 1 Bi at 2.28 Å.", "At a charge of +2 and 0 the vacancy has moved from the site that is named to a neighbouring one, which may be of another kind. Only the nearest neighbours are listed, so longer bonds may be left out.", "The remaining notes are on the crystal's structure and ground state.", "The ground state's band edges weren't searched for again with spin–orbit coupling, so its gap with that may be too wide."]}, "run_times": {"this_property": ["Our DFT code, r²SCAN single point (30 atoms, 24 k-points): 17 s on 4 vCPUs (AMD EPYC).", "Our DFT code, r²SCAN single point (30 atoms, 108 k-points): 17 s on 16 vCPUs (AMD EPYC).", "Our DFT code, r²SCAN single point with band energies, 2 runs (30 atoms, 24 k-points): 10 s (bands at 44 k-points) and 10 s (bands at 12 k-points) on 16 vCPUs (AMD EPYC).", "Our DFT code, HSE06 single point with band energies (30 atoms, 24 k-points, bands at 1 k-point): 2.9 min on 16 vCPUs (AMD EPYC).", "Our DFT code, r²SCAN single point with band energies (30 atoms, 60 k-points, bands at 4 k-points): 19 s on 16 vCPUs (Intel Xeon).", "Our DFT code, r²SCAN DFPT Γ-point phonons, permittivity and Born charges with their ground state (30 atoms, 24 k-points, further k-points of its own for the field's response): 1.8 min on 16 vCPUs (Intel Xeon).", "pydefect, finite-size charge corrections, 21 runs: 2 to 4 s each on 4 vCPUs, summing to 59 s.", "Its runs, timed or not, include those on the perfect crystal, and the semilocal search for the defect's structures."]}}